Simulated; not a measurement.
{"formula": "EuB2O4", "space_group": "Pbcn", "property": "orbital make-up of the electronic states", "method": {"name": "r²SCAN, with Löwdin's projections of the states", "program": "our DFT code", "known_error": "In our tests on 61 crystals, our DFT code and VASP agreed within 0.05 eV on a centre and 1 point on a share nine times in ten, but another choice of orbitals often changes a share by 10 to 60% of itself, and typically moves a centre by 0.1 eV, or by 0.3 for an early metal's d and 0.7 for a metal's p."}, "notes": ["Our DFT code projects the states on free atoms' orbitals, made orthogonal by Löwdin's method, and our own script averages over energy, so counts and shares are approximate.", "A shell's centre is the mean energy of the middle 80% of its filled states, over all its element's atoms, and its marks are the means around their 10% and 90% points. Its count includes its share of the bonds, so a formally empty shell has one too.", "Energies are from the valence-band top, and states are counted down to −12 eV. A shell may have gaps between its marks, so its centre is a mean and needn't be a level. Weight in a distant band can pull a mark far out, and the centre too.", "The shares of the highest filled and the lowest empty state are means over any states that are degenerate with them. Those within 0.3 eV can differ, since a flatter band nearby can outweigh that state.", "The d shell of Eu is wide enough to take in part of the neighbours' states, so its weight in the filled states can be too high.", "These states are calculated without spin–orbit coupling, which would split Eu 4f.", "The remaining notes are on the crystal's structure and ground state.", "r²SCAN can make the volume of a compound of divalent Eu 5% too small.", "r²SCAN puts europium's filled 4f states too high, so the real gap may be much wider than r²SCAN's.", "r²SCAN can choose the wrong magnetic order, or give one to a crystal that really has none."], "caution": "Some of these results are doubtful; see the notes after them.", "structure": {"cell": {"a": 12.044, "b": 4.34, "c": 6.533}, "sites": [["Eu", "4c", 0, 0.2373, 0.25], ["B", "8d", 0.1944, 0.3281, 0.6271], ["O", "8d", 0.0911, 0.2329, 0.5949], ["O", "8d", 0.2111, 0.3525, 0.1479]], "relaxed_in": "r²SCAN", "starting_structure": "a measured one from the Crystallography Open Database"}, "values": {"filled_shells": {"Eu 5d": {"electrons_per_atom": 0.7, "centre_eV": -7.32, "lower_mark_eV": -9.7, "upper_mark_eV": -5.2}, "Eu 4f": {"electrons_per_atom": 7.0, "centre_eV": -0.13, "lower_mark_eV": -0.2, "upper_mark_eV": 0.0}, "B 2p": {"electrons_per_atom": 0.8, "centre_eV": -8.91, "lower_mark_eV": -10.9, "upper_mark_eV": -6.8}, "O 2p": {"electrons_per_atom": 4.2, "centre_eV": -7.28, "lower_mark_eV": -9.7, "upper_mark_eV": -5.6}}, "shares_within_0.3_eV_of_the_valence_band_top_percent": {"Eu 4f": 99, "O 2p": 1}, "shares_within_0.3_eV_of_the_conduction_band_bottom_percent": {"Eu 5d": 4, "B 2p": 2, "O 2p": 2, "Eu 4f": 1, "the rest": 92}, "shares_of_the_highest_filled_state_percent": {"Eu 4f": 98, "O 2p": 1, "the rest": 1}, "shares_of_the_lowest_empty_state_percent": {"Eu 5d": 4, "B 2p": 1, "Eu 4f": 1, "the rest": 95}, "other_spins_edge_below_the_valence_band_top_eV": 5.23, "other_spins_edge_above_the_conduction_band_bottom_eV": 0.21, "top_and_bottom_have_opposite_spins": false}, "ground_state": {"method": "r²SCAN", "program": "our DFT code", "energy_above_hull_meV_per_atom": 11, "magnetic_order": "ferromagnetic", "kind_of_order_is_decided_in_this_method": false}, "notes_on_the_results": {"notes": ["What a shell has below the lowest energy that is counted, as in the 2s bands of N, O and F, is left out, so its count can be short. That limit may run through a band here, so the marks and centres of B 2p may depend on it.", "The rest of the states lies in shells that aren't named, such as most elements' outer s, or in no orbital, as between the atoms. At the conduction-band bottom it is so large that the named shells are a poor description. Most metals' empty p shells aren't projected on, so their neighbours' counts and shares take in part of that weight.", "The remaining notes are on the crystal's structure and ground state.", "Going by its formulas, the lowest mixture of competing phases holds more trivalent Eu than the crystal does. r²SCAN binds that ion too weakly, and so puts the crystal too low against that mixture.", "The magnetic order is undecided, since the lowest states are too close to rank with confidence.", "The gap depends on the order: in r²SCAN and on the same k-points, another state, with opposed spins and no net moment, has a gap that is 0.09 eV wider."]}, "run_times": {"this_property": ["Our DFT code, r²SCAN single point with density of states (28 atoms, 105 k-points, 585-point k-mesh for the density of states, spin-polarised): 84 s on 16 vCPUs (AMD EPYC)."]}}